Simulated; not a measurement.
{"property": "cleavage", "host": "Ni2Al3", "host_structure": "D5₁₃", "plane": "(0 0 0 1)", "series": ["The cleavage of D5₁₃ Ni2Al3", "The cleavage of D5₁₃ crystals on (0 0 0 1)"], "definition": "The work of separation is the energy to part the crystal at a cut, per unit area, and so is the sum of the two new faces' energies. The rigid one moves the two sides apart with no atom relaxed, and the traction is its slope with the opening. The cut is the one with the lowest relaxed work that was found in the plane's own cell, and the lowest work also counts any wider cell that was searched. Griffith's toughness is the stress intensity at which a sharp mode-I crack on this plane releases the lowest work, by anisotropic elasticity in plane strain. It is given as a range over the directions of the crack's front. It leaves out lattice trapping and plastic flow, so a ductile metal's real toughness is far higher. The z axis is the plane's normal, so a slab's upper face is (0 0 0 1).", "method": "r²SCAN in VASP 6.6.1 (a patched build), on 20 atoms that are 19.4 Å thick, in a cell of 4.00 × 4.00 Å at 60°, with about 12.5 Å of vacuum once they're apart. The learned potential PET-MAD ranked 9 cuts of the plane's own cell, and searched the lowest for other forms, in 48 relaxations from shakes and bursts of heat. It searched 1 doubled cell likewise, for reconstructions and stepped cuts, in 374 more. r²SCAN then relaxed the starts that are listed, and every value and structure here is DFT's. No atom was added or removed, and a reconstruction of a longer period would be missed. Proposed forms in which a layer peels off were left out, since in a metastable crystal they begin another phase. So were clean faces on which the search's heat or hard shakes had put an atom on another element's site, or sunk one metal below another, which takes diffusion. The slab's middle, with 6 of its atoms, was held as in the crystal. The rest was relaxed on 36 k-points, and the energy is on 100 k-points, with Methfessel–Paxton smearing of 0.2 eV and, where its faces differ, a dipole correction. A relaxation had that only if the slab has a gap and its two vacuum levels differ by over 1 eV. The closed cell has the same points in the plane, and its cut was opened by lengthening its third vector, with fewer points along that as it opens, which can move the curve's tail by up to 3% of the work. All values are from plane waves to 600 eV and the PAW datasets Ni_sv_GW and Al. Stresses were corrected for the basis's Pulay stress. Moments, parallel on each face, were tried on any d elements among the atoms that lose bonds. A magnetic state is given if it's over 4 meV lower, so where moments are just setting in, a traction can be too high by a few per cent of the peak. PBEsol, RPBE and r²SCAN+rVV10 repeated the key energies, and the traction at r²SCAN's peak, as single points on its structures, strained to their own lattices, but for r²SCAN+rVV10, which is on r²SCAN's. The other functionals had the starting moments of r²SCAN's magnetic states, and tried no others. Bader's charges are from critic2. Neighbours are listed out to 2.95 Å, or to 1.22 times the nearest one's distance if that is more, and gaps are those on the k-mesh. There is no spin–orbit coupling, zero-point motion or temperature.", "known_errors": "The main method missed its check against published measurements, most of them taken from abstracts or at second hand: Griffith's toughness was off by 64% (1.3 MPa√m) at the median of 12 measured planes of metallic crystals, and too low in 9, as plastic flow adds to the real one, and the order was right in 60% of the pairs whose measurements differ by over 30%. The plane of lowest toughness was one that is seen to cleave most readily in 36 of 47 crystals. In a sample of planes, a finer k-mesh or a thicker slab moved the work by under 1%, but by 3% where a face reconstructs deeply. Single points in a second code, our DFT code, on the same structures gave most works within 2%, and all within about 4%. With dispersion a slab still attracts its images: twice the vacuum raised such functionals' works by up to 0.013 J/m², which is 3% of a layered crystal's. A harder search of the wider cells was then added wherever a wider form competes, except in metallic elements, but such a plane may have a still lower one. The traction is that of the cut of the lowest rigid work, and on the learned potential another cut's peak is over 10% lower in 4% of planes.", "rigid_work_of_separation_J_per_m2": {"r2SCAN": 3.81, "PBEsol": 3.76, "RPBE": 3.22, "r2SCAN+rVV10": 4.17}, "relaxed_work_of_separation_J_per_m2": {"r2SCAN": 3.71, "PBEsol": 3.7, "RPBE": 3.14, "r2SCAN+rVV10": 4.09}, "agreement_on_the_lowest_work": "The methods span 0.95 J/m², or 26% of their mean size.", "peak_traction_GPa": {"r2SCAN": 24.9, "PBEsol": 23.7, "RPBE": 21.5, "r2SCAN+rVV10": 25.7}, "agreement_on_the_traction": "The methods span 4.2 GPa, or 18% of their mean size.", "opening_at_the_peak_r2SCAN_ang": 0.6, "Griffith_toughness_r2SCAN_MPa_sqrt_m": [1.03, 1.03], "stiffness_along_the_normal_r2SCAN_GPa": 324, "cut": {"bonds_broken_in_the_cell": "2 Ni–Al of 2.44 Å, 3 Al–Al of 2.72 Å", "outermost_atoms": "1 Al on both faces", "gap_between_its_atomic_planes_ang": 1.44, "bonds_broken_per_nm2": 36.0, "rigid_work_per_broken_bond_r2SCAN_eV": 0.66}, "perfect_crystal_r2SCAN": {"space_group": "P-3m1 (164)", "conventional_cell_to_which_the_indices_refer": {"a_ang": 4.002, "c_ang": 4.86, "gamma": 120.0}, "atoms": [{"element": "Al", "neighbours_ang": "1 Ni at 2.420, 1 Ni at 2.441, 3 Ni at 2.517, 3 Al at 2.723, 3 Al at 2.874", "bader_charge_e": 1.73}, {"element": "Ni", "neighbours_ang": "4 Al at 2.418, 1 Al at 2.441, 3 Al at 2.517, 3 Ni at 2.712", "bader_charge_e": -2.65}, {"element": "Al", "neighbours_ang": "6 Ni at 2.417, 6 Al at 2.874", "bader_charge_e": 1.84}]}, "starts_on_the_coarser_mesh_r2SCAN": [{"start": "the rigid cut", "work_J_per_m2": 3.71, "ended": "as the one given"}, {"start": "a shake of the best", "work_J_per_m2": 3.72}], "relaxed_slab_r2SCAN": {"work_function_eV": 4.33, "outermost_atoms_of_either_face": [{"element": "Al", "depth_ang": 0.0, "moved_outwards_ang": -0.06, "moved_sideways_ang": 0.0, "neighbours_ang": "1 Ni at 2.390, 3 Ni at 2.480, 3 Al at 2.801", "bader_charge_e": 1.3}, {"element": "Ni", "depth_ang": 0.9, "moved_outwards_ang": 0.04, "moved_sideways_ang": 0.0, "neighbours_ang": "3 Al at 2.409, 1 Al at 2.427, 3 Al at 2.480, 3 Ni at 2.749", "bader_charge_e": -2.31}, {"element": "Al", "depth_ang": 1.58, "moved_outwards_ang": 0.06, "moved_sideways_ang": 0.0, "neighbours_ang": "3 Ni at 2.409, 3 Ni at 2.447, 3 Al at 2.801, 3 Al at 2.895", "bader_charge_e": 1.8}, {"element": "Ni", "depth_ang": 2.39, "moved_outwards_ang": -0.03, "moved_sideways_ang": 0.0, "neighbours_ang": "1 Al at 2.390, 1 Al at 2.409, 3 Al at 2.447, 3 Al at 2.494, 3 Ni at 2.749", "bader_charge_e": -2.61}], "structure": {"cell_ang": [[4.002, 0.0, 0.0], [2.001, 3.466, 0.0], [0.0, 0.0, 30.5]], "atoms_ang": ["Al -2.001 -1.155 6.311", "Ni -2.001 1.155 7.213", "Al 0.000 0.000 7.895", "Ni -2.001 -1.155 8.701", "Al -2.001 1.155 9.640", "Al -2.001 -1.155 11.110", "Ni -2.001 1.155 12.106", "Al 0.000 0.000 12.820", "Ni -2.001 -1.155 13.530", "Al -2.001 1.155 14.529", "Al -2.001 -1.155 15.971", "Ni -2.001 1.155 16.970", "Al 0.000 0.000 17.680", "Ni -2.001 -1.155 18.394", "Al -2.001 1.155 19.390", "Al -2.001 -1.155 20.860", "Ni -2.001 1.155 21.799", "Al 0.000 0.000 22.605", "Ni -2.001 -1.155 23.288", "Al -2.001 1.155 24.189"]}}, "run_times": ["r²SCAN relaxation of the crystal, in VASP (5 atoms): 418 s on 32 vCPUs (AMD EPYC).", "a search of cuts and their faces on the learned potential PET-MAD (20 atoms): 122 s on 16 vCPUs (AMD EPYC).", "r²SCAN relaxation of a slab, in VASP (20 atoms): 997 s on 16 vCPUs (AMD EPYC).", "r²SCAN trial of moments, in VASP (20 atoms): 458 s on 16 vCPUs (AMD EPYC).", "r²SCAN relaxation of a slab, from a shake, in VASP (20 atoms): 1,406 s on 16 vCPUs (AMD EPYC).", "r²SCAN single point of the closed cell, in VASP (20 atoms): 375 s on 16 vCPUs (AMD EPYC).", "r²SCAN single point of a slab, in VASP, 2 runs (20 atoms): 310 to 3,496 s each on 16 vCPUs (AMD EPYC).", "r²SCAN single point of a partly opened cut, in VASP, 10 runs (20 atoms): 204 to 1,242 s each on 16 vCPUs (AMD EPYC).", "PBEsol relaxation of the crystal, in VASP (5 atoms): 74 s on 32 vCPUs (AMD EPYC).", "PBEsol single point of the closed cell, in VASP (20 atoms): 176 s on 16 vCPUs (AMD EPYC).", "PBEsol single point of a slab, in VASP, 2 runs (20 atoms): 252 to 443 s each on 16 vCPUs (AMD EPYC).", "PBEsol single point of a partly opened cut, in VASP (20 atoms): 232 s on 16 vCPUs (Intel Xeon).", "RPBE relaxation of the crystal, in VASP (5 atoms): 88 s on 32 vCPUs (AMD EPYC).", "RPBE single point of the closed cell, in VASP (20 atoms): 203 s on 16 vCPUs (AMD EPYC).", "RPBE single point of a slab, in VASP, 2 runs (20 atoms): 227 to 304 s each on 16 vCPUs (AMD EPYC).", "RPBE single point of a partly opened cut, in VASP (20 atoms): 238 s on 16 vCPUs (Intel Xeon).", "r²SCAN+rVV10 single point of the closed cell, in VASP (20 atoms): 284 s on 16 vCPUs (AMD EPYC).", "r²SCAN+rVV10 single point of a slab, in VASP, 2 runs (20 atoms): 290 to 407 s each on 16 vCPUs (AMD EPYC).", "r²SCAN+rVV10 single point of a partly opened cut, in VASP (20 atoms): 544 s on 16 vCPUs (AMD EPYC).", "a search of faces in a wider cell on the learned potential PET-MAD, 2 runs (40 atoms): 421 to 1,010 s each on 16 vCPUs (AMD EPYC).", "r²SCAN phonons and stiffness of the unstrained crystal, in VASP (30 atoms): 4,921 s on 32 vCPUs (AMD EPYC)."]}